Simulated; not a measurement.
{"formula": "RuIrO4", "space_group": "I4_1md", "property": "a calculation that gave no result", "of": {"calculation": "magnetocrystalline anisotropy", "settings": {"functional": "r2SCAN", "self-consistent": false}}, "method": {"name": "magnetocrystalline anisotropy, for the crystal as relaxed in r²SCAN", "program": "dft"}, "notes": ["The remaining notes are on the crystal's structure and ground state.", "Without a U, r²SCAN can turn an insulating oxide or halide with moments into a metal.", "The magnetic orders were compared without spin–orbit coupling, which is strong on Ru, and can change which is lowest.", "r²SCAN can give a metal moments that are too large, or that the real one lacks, and can choose the wrong order."], "structure": {"cell": {"a": 6.344, "c": 6.286}, "sites": [["Ru", "4a", 0, 0, 0], ["Ir", "4a", 0, 0, 0.4986], ["O", "8b", 0, 0.1926, 0.7502], ["O", "8b", 0, 0.1926, 0.2484]], "relaxed_in": "r²SCAN", "starting_structure": "a calculated one from the Open Quantum Materials Database"}, "ground_state": {"method": "r²SCAN", "program": "dft", "energy_above_hull_meV_per_atom": 0, "magnetic_order": "antiferromagnetic"}, "notes_on_the_results": {"notes": ["The anisotropy is not settled, since the spins' response to spin–orbit coupling could not be solved.", "The remaining notes are on the crystal's structure and ground state.", "Spin–orbit coupling takes the ground state's density of states at the Fermi level from 0.23 to 0.28 per eV per atom."]}, "run_times": {"this_calculation": ["r²SCAN single point with force-theorem magnetic anisotropy, stopped by an error (12 atoms, 7×7×7 k-mesh, spin-polarised): 52 s on 16 vCPUs (AMD EPYC)."]}}